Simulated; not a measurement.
{"formula": "Rb3TiF7", "space_group": "P4/mbm", "property": "Raman spectrum", "method": {"name": "harmonic modes at Γ, from force constants, Born charges and Raman tensors by perturbation theory in r²SCAN, with Placzek's formula for a powder's areas at 532 nm and 300 K, off resonance", "program": "The DFT code, with our own scripts for the modes, their symmetries and their areas", "known_error": "In our tests on 40 insulators, half of 110 measured Raman lines were met within 1.4%, and nine in ten within 7%; the line of largest area was the one that is measured strongest in 8 of 10 crystals (whose spectra we took from memory), and no efficiency was set against a measured one."}, "notes": ["Strongest means of largest area. Widths aren't calculated, and a narrow line may stand taller.", "Only a few kinds of bond are examined in naming a mode's motion, so it may also stretch others.", "The remaining notes are on the crystal's structure and ground state.", "The gap of a halide in r²SCAN is typically 25 to 35% too narrow, by our tests."], "caution": "Some of these results are doubtful; see the notes after them.", "structure": {"cell": {"a": 8.075, "c": 5.949}, "sites": [["Rb", "2a", 0, 0, 0], ["Rb", "4h", 0.1898, 0.6898, 0.5], ["Ti", "2d", 0, 0.5, 0], ["F", "2b", 0, 0, 0.5], ["F", "4g", 0.1636, 0.6636, 0], ["F", "8k", 0.3863, 0.8863, 0.2263]], "relaxed_in": "r²SCAN", "starting_structure": "a measured one from the Crystallography Open Database"}, "values": {"lines_allowed_by_symmetry": 16, "strongest_line_cm-1": 611, "strongest_line_percent_of_area": 47, "strongest_line_efficiency_1e-9_per_cm_per_sr": 40, "total_efficiency_1e-9_per_cm_per_sr": 84, "lines": [{"frequency_cm-1": 41, "symmetry": "B1g", "area_percent_of_strongest": null, "kinetic_energy_and_motion": "Rb 69%, F 31%"}, {"frequency_cm-1": 62, "symmetry": "Eg", "area_percent_of_strongest": 1, "kinetic_energy_and_motion": "F 99%; turns TiF₆ groups"}, {"frequency_cm-1": 64, "symmetry": "B1g", "area_percent_of_strongest": "<1", "kinetic_energy_and_motion": "F 69%, Rb 31%; turns TiF₆ groups"}, {"frequency_cm-1": 91, "symmetry": "Eg", "area_percent_of_strongest": 12, "kinetic_energy_and_motion": "Rb 70%, F 30%"}, {"frequency_cm-1": 93, "symmetry": "A1g", "area_percent_of_strongest": 1, "kinetic_energy_and_motion": "Rb 100%"}, {"frequency_cm-1": 103, "symmetry": "Eg", "area_percent_of_strongest": 3, "kinetic_energy_and_motion": "F 72%, Rb 28%; turns TiF₆ groups"}, {"frequency_cm-1": 119, "symmetry": "B2g", "area_percent_of_strongest": "<1", "kinetic_energy_and_motion": "Rb 100%"}, {"frequency_cm-1": 270, "symmetry": "B1g", "area_percent_of_strongest": 27, "kinetic_energy_and_motion": "F 100%; bends TiF₆ groups"}, {"frequency_cm-1": 280, "symmetry": "Eg", "area_percent_of_strongest": 25, "kinetic_energy_and_motion": "F 100%; bends TiF₆ groups"}, {"frequency_cm-1": 285, "symmetry": "B2g", "area_percent_of_strongest": 10, "kinetic_energy_and_motion": "F 100%; bends TiF₆ groups"}, {"frequency_cm-1": 286, "symmetry": "A1g", "area_percent_of_strongest": 21, "kinetic_energy_and_motion": "F 100%; bends TiF₆ groups"}, {"frequency_cm-1": 482, "symmetry": "Eg", "area_percent_of_strongest": 4, "kinetic_energy_and_motion": "F 100%; stretches Ti–F antisymmetrically"}, {"frequency_cm-1": 485, "symmetry": "A1g", "area_percent_of_strongest": "<1", "kinetic_energy_and_motion": "F 100%; stretches Ti–F antisymmetrically"}, {"frequency_cm-1": 504, "symmetry": "B2g", "area_percent_of_strongest": 5, "kinetic_energy_and_motion": "F 100%; stretches Ti–F antisymmetrically"}, {"frequency_cm-1": 610, "symmetry": "B2g", "area_percent_of_strongest": "<1", "kinetic_energy_and_motion": "F 100%; stretches Ti–F symmetrically"}, {"frequency_cm-1": 611, "symmetry": "A1g", "area_percent_of_strongest": 100, "kinetic_energy_and_motion": "F 100%; stretches Ti–F symmetrically"}], "optical_modes_by_where_symmetry_allows_them": {"Raman": "4A1g + 3B1g + 4B2g + 5Eg", "infrared": "6A2u + 12Eu", "neither Raman nor infrared": "3A1u + 3A2g + 5B1u + B2u"}, "mean_electronic_permittivity": 2.19}, "ground_state": {"method": "r²SCAN", "program": "dft", "energy_above_hull_meV_per_atom": 7, "magnetic_order": "none"}, "notes_on_the_results": {"notes": ["Its lines under 50 cm⁻¹ aren't counted among the strongest, in the shares or in the efficiencies. They lie close to the laser's own line, and their areas go nearly as the inverse square of an unsure frequency. As calculated, and in percent of the strongest line above 50 cm⁻¹, the area is 10 at 41 cm⁻¹.", "In the vibration at 611 cm⁻¹, with the largest move of an atom taken as 0.1 Å, the first-order changes of length include +0.10 Å for Ti–F (1.87 Å long) and −0.10 to 0.00 Å for Rb–F (2.77 to 3.02 Å long, and changing most at 2.77).", "For the three strongest lines above 50 cm⁻¹, the sites with at least 15% of the kinetic energy are: F3 (69%) and F2 (31%) in the A1g line at 611 cm⁻¹; F2 (52%) and F3 (48%) in the B1g line at 270 cm⁻¹; F2 (56%) and F3 (44%) in the Eg line at 280 cm⁻¹. An element's sites are numbered in the structure's order.", "Its harmonic spectrum, by frozen waves, has a mode of 33i cm⁻¹ at M, so the crystal may distort at 0 K, and all of this is for the undistorted structure."]}, "run_times": {"this_property": ["r²SCAN DFPT Γ-point phonons, permittivity and Born charges with their ground state (22 atoms, 24 k-points, further k-points of its own for the field's response): 43 s on 16 vCPUs (AMD EPYC).", "r²SCAN DFPT Raman tensors and χ⁽²⁾ with their ground state (22 atoms, 12 k-points, 36-point k-mesh for the density and further k-points of its own for the field's response): 2.7 min on 16 vCPUs (Intel Xeon).", "Together these used 55 vCPU-minutes."]}}